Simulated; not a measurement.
{"formula": "RaB12H12", "space_group": "P31c", "property": "band gap", "method": {"name": "HSE06, without phonons or spin–orbit coupling, but for the values that name the coupling", "program": "dft"}, "notes": ["HSE06's band edges were sought on its k-mesh, at points where the ground state's bands lie at or near their edges, and where its own levels pointed to a narrower gap. So a place that symmetry doesn't fix is usually taken from those bands, and is only rough.", "The change that spin–orbit coupling makes to the gap is from HSE06 made self-consistent with it.", "Coordinates of k are in the reciprocal axes of the conventional cell.", "The remaining notes are on the crystal's structure and ground state.", "Nearly all the compounds of Ra from which the hull is built are copies of like elements' compounds, so a missing competing phase is likelier than usual."], "structure": {"cell": {"a": 7.45, "c": 11.979}, "sites": [["Ra", "2b", "1/3", "2/3", -0.0023], ["B", "6c", 0.0918, 0.4714, 0.3478], ["B", "6c", 0.1372, 0.713, 0.4014], ["B", "6c", 0.184, 0.5452, 0.4865], ["B", "6c", 0.2123, 0.6956, 0.2628], ["H", "6c", 0.0002, 0.748, 0.9205], ["H", "6c", 0.081, 0.4595, 0.567], ["H", "6c", 0.0781, 0.4103, 0.8257], ["H", "6c", 0.1242, 0.717, 0.1847]], "relaxed_in": "r²SCAN", "starting_structure": "a guess, made by putting other elements into another crystal's structure, with its cell estimated from like compounds, by learned potentials and a fit to DFT's volumes"}, "values": {"band_gap_eV": 6.77, "gap_type": "indirect, but nearly direct", "valence_top_at": "near k = (0.38, −0.19, 0.26)", "conduction_bottom_at": "Γ", "least_direct_gap_eV": 6.8, "least_direct_gap_at": "Γ", "band_gap_with_spin_orbit_eV": 6.77, "least_direct_gap_with_spin_orbit_eV": 6.79}, "ground_state": {"method": "r²SCAN", "program": "dft", "energy_above_hull_meV_per_atom": 0, "band_gap_eV": 6.1, "band_gap_with_spin_orbit_eV": 6.1, "magnetic_order": "none"}, "notes_on_the_results": {"on_the_method": {"known_error": "In our tests on 19 crystals other than halides to which it gave over 6 eV, HSE06 missed the measured gap, mostly an edge of absorption, by 0.65 eV on average, and was usually too narrow."}}, "run_times": {"this_property": ["HSE06 single point with band energies, 2 runs (50 atoms, 12 k-points): 51 s (bands at 2 k-points) and 57 s (bands at 4 k-points) on 32 vCPUs (Intel Xeon).", "HSE06+SOC single point with band energies (50 atoms, 12 k-points, bands at 2 k-points): 13 min on 32 vCPUs (Intel Xeon).", "Together these used 7.9 vCPU-hours."]}}